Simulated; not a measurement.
{"formula": "ZnInGaO4", "space_group": "R3m", "property": "phonon spectrum", "method": {"name": "harmonic phonons by finite displacements in r²SCAN", "program": "The DFT code for the forces and phonopy 4.13 for the interpolation, with our own scripts for the force constants and sums", "known_error": "In our tests of r²SCAN on insulators without moments, the highest optical frequency at Γ, without any longitudinal shift, was typically 1.3% from the measured one (91 crystals) and the entropy at 298 K 1.2% (62), with nine in ten within about 6 and 4%, but one soft polar mode was 30% too low."}, "notes": ["The force constants are from frozen waves at 4 distinct wavevectors, on a superlattice that is at least 6 Å across.", "The LO–TO splitting is from Born charges and ε∞ found by perturbation theory with r²SCAN.", "The optical frequencies at Γ are without the shift of the longitudinal modes.", "On a superlattice under 10 Å across the displacements may be off by 5% or more, since it has few of the long waves on which they rest.", "The sums over the modes are given whether or not the crystal survives to each temperature, and leave out anharmonicity and thermal expansion.", "An instability between the calculated wavevectors could be missed, as could a weak one to a uniform strain.", "The Debye temperature is that of a Debye spectrum with the same mean frequency, and can lie far from the usual one, which rests on the sound waves.", "The dispersion's lines are in the reciprocal axes of the conventional cell, and run from Γ up to the wave that doubles the primitive cell. A point with * is interpolated, which is least sure for the lowest branches, and can make a real mode imaginary. At ζ = 0 the longitudinal modes have their shift for that direction. On a superlattice under 10 Å across, a low mode with * can be off by half or more, as one was in our test of HfVGe.", "Wavevectors q are in the reciprocal axes of the conventional cell.", "The remaining notes are on the crystal's structure and ground state.", "The gap of an oxide of Zn, Cd, In or tetravalent Sn in r²SCAN is often half the real one."], "values": {"has_imaginary_modes": false, "highest_frequency_cm-1": 672, "optical_frequencies_at_gamma_cm-1": [90, 90, 138, 138, 192, 225, 339, 350, 350, 375, 375, 423, 423, 505, 558, 558, 595, 648], "highest_longitudinal_frequency_at_gamma_cm-1": 664, "frequencies_at_zone_boundary_cm-1": {"q = (0, 0, 3/2)": [48, 48, 73, 73, 112, 137, 140, 140, 256, 350, 350, 375, 375, 423, 423, 444, 558, 558, 575, 625, 664], "q = (1/2, 0, 1/2)": [93, 108, 139, 150, 172, 175, 249, 267, 301, 324, 336, 377, 412, 452, 453, 494, 526, 548, 568, 573, 657], "q = (0, 1/2, 1)": [100, 109, 135, 155, 171, 177, 250, 260, 306, 325, 335, 404, 419, 434, 447, 474, 534, 546, 573, 574, 657]}, "dispersion_cm-1": {"(ζ, 0, 0)": {"ζ = 0": [0, 0, 0, 90, 90, 138, 138, 192, 225, 339, 350, 359, 375, 404, 423, 503, 505, 558, 595, 642, 648], "ζ = 3/8*": [89, 99, 133, 158, 165, 171, 232, 258, 296, 305, 337, 387, 411, 441, 446, 494, 518, 552, 571, 580, 663], "ζ = 3/4*": [82, 86, 108, 124, 160, 172, 198, 230, 246, 302, 340, 391, 398, 418, 438, 485, 519, 565, 570, 600, 671], "ζ = 9/8*": [55, 63, 90, 97, 119, 145, 163, 183, 233, 325, 345, 374, 384, 414, 427, 495, 502, 560, 588, 626, 665], "ζ = 3/2": [100, 109, 135, 155, 171, 177, 250, 260, 306, 325, 335, 404, 419, 434, 447, 474, 534, 546, 573, 574, 657]}, "(ζ, ζ, 0)": {"ζ = 0": [0, 0, 0, 90, 90, 138, 138, 192, 225, 339, 350, 359, 375, 404, 423, 503, 505, 558, 595, 642, 648], "ζ = 1/6*": [77, 102, 134, 140, 173, 179, 190, 240, 262, 292, 360, 370, 411, 432, 446, 487, 513, 547, 574, 596, 668], "ζ = 1/4*": [78, 145, 149, 154, 190, 219, 232, 262, 285, 297, 371, 380, 415, 441, 468, 494, 500, 535, 564, 595, 649], "ζ = 1/3*": [77, 142, 155, 175, 218, 226, 257, 263, 283, 295, 378, 398, 414, 431, 482, 485, 505, 531, 548, 608, 634], "ζ = 1/2": [100, 109, 135, 155, 171, 177, 250, 260, 306, 325, 335, 404, 419, 434, 447, 474, 534, 546, 573, 574, 657]}, "(0, 0, ζ)": {"ζ = 0": [0, 0, 0, 90, 90, 138, 138, 209, 230, 350, 350, 375, 375, 423, 423, 444, 558, 558, 575, 624, 664], "ζ = 3/8*": [15, 15, 32, 88, 88, 138, 138, 198, 238, 350, 350, 375, 375, 423, 423, 444, 558, 558, 575, 624, 664], "ζ = 3/4*": [30, 30, 63, 84, 84, 139, 139, 177, 248, 350, 350, 375, 375, 423, 423, 444, 558, 558, 575, 625, 664], "ζ = 9/8*": [42, 42, 77, 77, 93, 139, 139, 154, 254, 350, 350, 375, 375, 423, 423, 444, 558, 558, 575, 625, 664], "ζ = 3/2": [48, 48, 73, 73, 112, 137, 140, 140, 256, 350, 350, 375, 375, 423, 423, 444, 558, 558, 575, 625, 664]}}, "density_of_states": {"bin_width_cm-1": 40, "percent_of_modes": [0, 2, 8, 10, 8, 6, 6, 7, 4, 7, 9, 5, 7, 7, 8, 2, 5]}, "mean_frequency_cm-1": 345, "mean_frequency_by_element_cm-1": {"Zn": 187, "In": 173, "Ga": 246, "O": 453}, "debye_temperature_of_the_mean_frequency_K": 662, "widest_gap_cm-1": 0, "zero_point_energy_meV_per_atom": 64.2, "vibrational_free_energy_meV_per_atom": {"50 K": 64, "100 K": 63, "200 K": 54, "298 K": 37, "600 K": -49, "1000 K": -220}, "vibrational_entropy_J_per_K_mol_atoms": {"50 K": 1.2, "100 K": 4.6, "200 K": 12.5, "298 K": 19.5, "600 K": 34.6, "1000 K": 46.8}, "isochoric_heat_capacity_J_per_K_mol_atoms": {"50 K": 2.8, "100 K": 7.7, "200 K": 15.3, "298 K": 19.4, "600 K": 23.3, "1000 K": 24.3}, "isochoric_specific_heat_at_298_K_J_per_g_K": 0.432, "mean_on_site_force_constant_N_per_m": {"Zn": 169, "In": 265, "Ga": 307, "O": 210}, "rms_displacement_along_one_axis_at_298_K_Å": {"Zn": 0.079, "In": 0.069, "Ga": 0.064, "O": 0.075}, "rms_displacement_along_one_axis_at_0_K_Å": {"Zn": 0.041, "In": 0.033, "Ga": 0.035, "O": 0.053}, "rms_displacement_by_axis_at_298_K_Å": {"Zn": {"c": 0.078, "perpendicular to c": 0.08}, "In": {"c": 0.084, "perpendicular to c": 0.059}, "Ga": {"c": 0.066, "perpendicular to c": 0.062}, "O": {"c": 0.075, "perpendicular to c": 0.075}}}, "structure": {"cell": {"a": 3.311, "c": 25.763}, "sites": [["Zn", "3a", 0, 0, 0], ["In", "3a", 0, 0, 0.2157], ["Ga", "3a", 0, 0, 0.4316], ["O", "3a", 0, 0, 0.0978], ["O", "3a", 0, 0, 0.3553], ["O", "3a", 0, 0, 0.5074], ["O", "3a", 0, 0, 0.9235]], "relaxed_in": "r²SCAN", "starting_structure": "a calculated one from the Materials Project"}, "ground_state": {"method": "r²SCAN", "program": "dft", "energy_above_hull_meV_per_atom": 22, "magnetic_order": "none"}, "notes_on_the_results": {"notes": ["The zone's boundary is listed only where a wave doubles the cell. The softest mode there has 40% of its kinetic energy on In, 25% on Ga, 19% on O and 16% on Zn, and moves the atoms mostly perpendicular to c.", "The spectrum has no gap wider than 6 cm⁻¹."]}, "run_times": {"this_property": ["r²SCAN single point, 15 runs (7 atoms, 392 k-points): 12 to 56 s each on 4 vCPUs, summing to 9.6 min.", "r²SCAN single point, 35 runs (14 atoms, 196 k-points): 15 to 28 s each on 16 vCPUs, summing to 13 min.", "r²SCAN DFPT permittivity and Born charges with their ground state (7 atoms, 256 k-points, 256-point k-mesh for the field's response in a reduced basis): 2.0 min on 16 vCPUs (AMD EPYC).", "phonopy, phonon spectrum and thermal properties from given force constants (7 atoms): 2 s on 4 vCPUs (AMD EPYC).", "phonopy, phonon density of states from given force constants (7 atoms): 1 s on 4 vCPUs (AMD EPYC).", "phonopy, phonon dispersion from given force constants (7 atoms): 1 s on 4 vCPUs (AMD EPYC).", "Together these used 4.7 vCPU-hours."]}}